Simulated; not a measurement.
{"formula": "Na2SrBe2F8", "space_group": "R-3m", "property": "band gap", "method": {"name": "HSE06, without phonons or spin–orbit coupling, but for the values that name the coupling", "program": "dft"}, "values": {"band_gap_eV": 9.47, "gap_type": "direct", "valence_top_at": "Γ", "conduction_bottom_at": "Γ", "least_direct_gap_eV": 9.47, "band_gap_with_spin_orbit_eV": 9.47}, "structure": {"cell": {"a": 5.229, "c": 18.744}, "sites": [["Na", "6c", 0, 0, 0.2], ["Sr", "3a", 0, 0, 0], ["Be", "6c", 0, 0, 0.4083], ["F", "6c", 0, 0, 0.3247], ["F", "18h", 0.1609, 0.8391, 0.5652]], "relaxed_in": "r²SCAN", "starting_structure": "a calculated one, made by putting other elements into a structure from the Materials Project or the Crystallography Open Database and relaxing it with the learned potential PET-OMat"}, "ground_state": {"method": "r²SCAN", "program": "dft", "energy_above_hull_meV_per_atom": 16, "band_gap_eV": 8.13, "magnetic_order": "none"}, "notes_on_the_results": {"notes": ["Spin–orbit coupling doesn't change the gap in r²SCAN on this structure, and so is taken not to change HSE06's."], "on_the_method": {"known_error": "In our tests on 19 halides to which it gave over 6 eV, HSE06 was 2 eV narrower than the measured gap on average."}}, "run_times": {"this_property": ["HSE06 single point with band energies (13 atoms, 36 k-points, bands at 3 k-points): 7 s on 16 vCPUs (AMD EPYC).", "r²SCAN+SOC single point with band energies (13 atoms, 108 k-points, with a search for the band edges over many further k-points): 9 s on 16 vCPUs (Intel Xeon).", "Together these used 4.3 vCPU-minutes.", "Of these, the runs added for a study of the band edges with spin–orbit coupling (methods run: r²SCAN+SOC) used 2.4 vCPU-minutes.", "A calculation may also rest on runs that weren't added for it."]}}